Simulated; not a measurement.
{"formula": "Cs8PaO6", "space_group": "R-3", "property": "band gap", "method": {"name": "HSE06, without phonons or spin–orbit coupling", "program": "dft", "known_error": "In our tests HSE06 left no gap in two magnets that are measured to have one of about 1 eV or more."}, "notes": ["The calculation keeps the crystal's symmetry, so it could miss a gap that needs orbitals or charges to order, or atoms to pair.", "The remaining notes are on the crystal's structure and ground state.", "Few compounds of Pa have been made, so a missing competing phase is likelier than usual."], "caution": "Some of these results are doubtful; see the notes after them.", "structure": {"cell": {"a": 7.16, "c": 35.185}, "sites": [["Cs", "6c", 0, 0, 0.3333], ["Cs", "18f", 0, 0.3432, 0.9155], ["Pa", "3a", 0, 0, 0], ["O", "18f", 0.0002, 0.7531, 0.9619]], "relaxed_in": "r²SCAN+rVV10", "starting_structure": "a guess, made by putting other elements into another crystal's structure, and relaxing or resizing it with learned potentials"}, "values": {"band_gap_eV": 0.0}, "ground_state": {"method": "r²SCAN+rVV10", "program": "dft", "energy_above_hull_meV_per_atom": 0, "band_gap_eV": 0.0, "band_gap_with_spin_orbit_eV": 0.0, "magnetic_order": "ferromagnetic", "kind_of_order_is_decided_in_this_method": false}, "notes_on_the_results": {"notes": ["Neither spin has a gap at the Fermi level in HSE06.", "HSE06's run for the gap ends with other moments than the ground state's: the net moment per formula unit goes from 0.71 to 0.12 μB.", "The remaining notes are on the crystal's structure and ground state.", "The magnetic order is undecided, since no order with opposed spins was tried. DFT often gives a metal weak moments that the real one lacks, so this one's may not be real.", "The ground state's Fermi level lies about 1.0 eV above a gap of about 0.4 eV, with 1 electron between them for every 15 atoms. r²SCAN puts the filled 5f levels of protactinium too high and the empty ones too low, which can close a gap, and then makes its magnetic order unreliable. Such salts are usually insulators, so the real crystal may well have a gap."]}, "run_times": {"this_property": ["HSE06 single point with band energies (15 atoms, 32 k-points, bands at 5 k-points, spin-polarised): 5.9 min on 16 vCPUs (AMD EPYC).", "PBEsol+U single point, 2 runs (15 atoms, 4 k-points, spin-polarised): 6 to 15 s each on 4 vCPUs.", "HSE06 single point (15 atoms, 32 k-points, spin-polarised): 4.5 min on 16 vCPUs (AMD EPYC).", "Together these used 2.8 vCPU-hours."]}}